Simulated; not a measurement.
{"formula": "BiSb3Te6", "space_group": "Cm", "property": "point defect", "of": {"defect": "Pb on Bi's site"}, "method": {"name": "r²SCAN+rVV10 supercell at one k-point, searched from several starting structures in PBEsol, corrected for its size, and set against HSE06's band edges", "program": "VASP 6.6.1, with our DFT code for the band edges and the permittivity, and pydefect 0.10.1 for the correction", "known_error": "Twenty-four acceptors' levels were 0.26 eV from measured ones on average, and mostly too deep; formation energies were 0.5 eV off for Schottky and Frenkel pairs, nearly all in halides, and a like calculation of neutral oxygen vacancies was 0.8 eV off."}, "notes": ["Spin–orbit coupling is left out, and could move a level in the 6p shell of Pb by half an eV or more, though hardly one in its 6s shell.", "Only the nearest neighbours are listed, so longer bonds may be left out.", "The remaining notes are on the crystal's structure and ground state.", "The ground state's two gaps alone don't show whether spin–orbit coupling has inverted the bands.", "Without spin–orbit coupling, the gap in r²SCAN+rVV10 of a compound of Pb, Bi or Po can be far wider than the real one, as it is in PbTe and Bi₂Te₃.", "With spin–orbit coupling a gap in r²SCAN+rVV10 is usually too narrow, unless the bands are inverted, so it needn't be nearer the real one than the gap without."], "caution": "Some of these results are doubtful; see the notes after them.", "values": {"host_band_gap_eV": 0.52, "stable_charges": [0, -1], "transition_levels": [{"charges": "0/-1", "above_valence_band_eV": 0.0, "below_conduction_band_eV": 0.52, "kind": "shallow acceptor"}], "formation_energy_with_fermi_level_at_valence_band_top_eV": {"0": 0.15, "-1": 0.15}, "formation_energy_with_fermi_level_in_mid_gap_eV": -0.1, "growth_for_these_energies": {"favours_the_defect": "most", "chemical_potentials_from_elements_at_0_K_eV": {"Pb": -0.98, "Bi": -0.71}, "in_equilibrium_with": ["elemental Te", "solid PbTe from the Materials Project", "solid PbSb₆Te₁₀ (structure by analogy)"]}}, "structure": {"cell": {"a": 20.88, "b": 4.313, "c": 7.473, "beta": 96.87}, "sites": [["Bi", "2a", 0, 0, 0], ["Sb", "2a", 0.1931, 0, 0.3981], ["Sb", "2a", 0.4961, 0, 0.5022], ["Sb", "2a", 0.6881, 0, 0.8981], ["Te", "2a", 0.095, 0, 0.6962], ["Te", "2a", 0.2715, 0, 0.0896], ["Te", "2a", 0.4147, 0, 0.7988], ["Te", "2a", 0.5965, 0, 0.2028], ["Te", "2a", 0.7718, 0, 0.5937], ["Te", "2a", 0.9153, 0, 0.3132]], "relaxed_in": "r²SCAN+rVV10", "starting_structure": "a calculated one from the Alexandria database"}, "ground_state": {"method": "r²SCAN+rVV10", "program": "our DFT code", "energy_above_hull_meV_per_atom": 0, "magnetic_order": "none"}, "notes_on_the_results": {"notes": ["Charges from +1 to −1 were calculated, in a supercell of 50 atoms whose images lie 11.4 Å apart. There, at one mean-value k-point, away from Γ, VASP relaxed six defect structures with PBEsol, and then, with r²SCAN+rVV10, the best at each charge that the defect held. A relaxation stops, often at its first step in the second functional, once it is predicted to gain under 4 meV more in the first or 8 meV in the second, and that gain is counted. One that runs out of steps may have up to 50 meV left. The size correction (after Kumagai and Oba) uses a static permittivity of 24 to 196 by axis, from our DFT code's perturbation theory with r²SCAN. That functional gives this crystal a direct gap of only 0.38 eV, so the permittivity is a rough one, from a coarse k-mesh that avoids the points of high symmetry.", "Aligned by the mean electrostatic potential, HSE06's valence-band top lies 0.12 eV below r²SCAN+rVV10's, and its conduction-band bottom 0.04 eV above r²SCAN+rVV10's, whose gap is 0.35 eV with the supercell's settings. These values leave out spin–orbit coupling, which narrows the ground state's gap by 0.29 eV. Unless it is said below, a deep level stays put while those edges move, so its depth changes by that edge's shift.", "The level (0/−1) is shallow: no deeper state of its hole was found by a search that began in PBEsol, and a hydrogen-like model with a calculated band mass of 0.16 free-electron masses binds it by under 0.01 eV.", "At a charge of −1, it has 6 Te at 3.13 to 3.28 Å, where Bi had 6 Te at 3.07 to 3.21 Å.", "With the Fermi level less than 0.36 eV below the conduction-band bottom its energy is below zero, so it would form until it had pushed the Fermi level back."]}, "run_times": {"this_property": ["Our DFT code, r²SCAN single point, 2 runs (10 atoms): 8 s (36 k-points) and 26 s (135 k-points) on 4 vCPUs (AMD EPYC).", "Our DFT code, r²SCAN single point with band energies (10 atoms, 80 k-points, bands at 130 k-points): 25 s on 16 vCPUs (AMD EPYC).", "Our DFT code, r²SCAN single point with band energies, 3 runs (10 atoms): from 19 s (64 k-points, bands at 4 k-points) to 23 s (80 k-points, bands at 5 k-points) on 4 vCPUs (AMD EPYC), summing to 63 s.", "Our DFT code, HSE06 single point with band energies (10 atoms, 64 k-points, bands at 6 k-points): 6.8 min on 16 vCPUs (AMD EPYC).", "Our DFT code, r²SCAN DFPT permittivity and Born charges with their ground state (10 atoms, 25 k-points): 2.1 min on 16 vCPUs (AMD EPYC).", "Our DFT code, r²SCAN DFPT Γ-point phonons with their ground state (10 atoms, 25 k-points): 9.8 min on 16 vCPUs (AMD EPYC).", "pydefect, finite-size charge corrections, 5 runs: 2 to 3 s each on 4 vCPUs (Intel Xeon), summing to 14 s.", "Its runs, timed or not, include those on the perfect crystal, and any on an element, but not those behind its hull of competing phases."]}}